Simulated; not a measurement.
{"formula": "Zr3Ta", "space_group": "Pmmn", "property": "Bader charges", "method": {"name": "r²SCAN, with Bader's analysis of the density", "program": "our DFT code", "known_error": "In our tests on over 100 crystals, our DFT code's and VASP's mean charges of an element differed by 0.01 e in the median, and by about 0.3 e at most, in perchlorates, where our DFT code's match a calculation with all the electrons."}, "notes": ["Sites are numbered by element in the order of the structure's list, and are given only where an element's atoms differ by 0.05 e or more.", "A Bader charge is not an oxidation state: in a salt it's usually smaller, and in an alloy it also counts how the atoms share the space.", "Our own script averages the atoms' charges, and gives any maximum of the density on a bond between two like atoms of a non-metal or metalloid to those atoms.", "Electrons between the atoms, as in an electride, count as an atom's unless the density has a maximum there.", "The values leave out spin–orbit coupling."], "values": {"mean_charges_e": {"Zr": 0.58, "Ta": -1.75}, "charges_of_unlike_sites_e": {"Zr1": 0.47, "Zr2": 0.64}, "mean_basin_volumes_Å3": {"Zr": 18.9, "Ta": 30.3}}, "structure": {"origin_choice": 2, "cell": {"a": 4.747, "b": 7.192, "c": 5.103}, "sites": [["Zr", "2a", 0.25, 0.25, 0.1802], ["Zr", "4e", 0.25, 0.0023, 0.7111], ["Ta", "2b", 0.25, 0.75, 0.2022]], "relaxed_in": "r²SCAN", "starting_structure": "a calculated one from the Open Quantum Materials Database"}, "ground_state": {"method": "r²SCAN", "program": "our DFT code", "energy_above_hull_meV_per_atom": 126, "magnetic_order": "none"}, "run_times": {"this_property": ["Our DFT code, r²SCAN single point with Bader charges (8 atoms, 490 k-points): 50 s on 4 vCPUs (Intel Xeon)."]}}